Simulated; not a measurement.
{"formula": "NaAlSiO4", "space_group": "Pca2_1", "property": "point defect", "of": {"defect": "O vacancy", "site": ["O", "4a", 0.2444, 0.3517, 0.3979]}, "method": {"name": "r²SCAN supercell at one k-point, searched from several starting structures in PBEsol, corrected for its size, and set against HSE06's band edges", "program": "VASP 6.6.1, with our DFT code for the band edges and the permittivity, and pydefect 0.10.1 for the correction", "known_error": "Seven anion vacancies' levels were 0.6 eV from measured ones on average; formation energies were 0.5 eV off for Schottky and Frenkel pairs, nearly all in halides, and a like calculation of neutral oxygen vacancies was 0.8 eV off."}, "notes": ["The remaining notes are on the crystal's structure and ground state.", "The gap in r²SCAN is typically 20 to 30% too narrow, by our tests."], "caution": "Some of these results are doubtful; see the notes after them.", "structure": {"cell": {"a": 10.259, "b": 5.16, "c": 13.999}, "sites": [["Na", "4a", 0.0243, 0.0487, 0], ["Na", "4a", 0.2123, 0.5582, 0.2476], ["Al", "4a", 0.0274, 0.9404, 0.7491], ["Al", "4a", 0.2203, 0.5472, -0.003], ["Si", "4a", 0.0312, 0.4412, 0.6224], ["Si", "4a", 0.2225, 0.0468, 0.3741], ["O", "4a", 0.0024, 0.856, 0.1515], ["O", "4a", -0.0075, 0.6241, 0.7124], ["O", "4a", 0.0575, 0.4882, 0.0296], ["O", "4a", 0.0708, 0.9875, 0.3482], ["O", "4a", 0.1837, 0.483, 0.5975], ["O", "4a", 0.1908, 0.9628, 0.7825], ["O", "4a", 0.2632, 0.8754, 0.4667], ["O", "4a", 0.2444, 0.3517, 0.3979]], "relaxed_in": "r²SCAN", "starting_structure": "a measured one from the Crystallography Open Database"}, "values": {"host_band_gap_eV": 6.52, "stable_charges": [2, 0], "further_charges_may_be_stable": true, "transition_levels": [{"charges": "+2/0", "above_valence_band_eV": 2.64, "below_conduction_band_eV": 3.88}], "formation_energy_with_fermi_level_at_valence_band_top_eV": {"+2": -3.87, "+1": -0.9, "0": 1.41}, "formation_energy_with_fermi_level_in_mid_gap_eV": 1.41, "growth_for_these_energies": {"favours_the_defect": "most", "chemical_potentials_from_elements_at_0_K_eV": {"O": -4.79}, "in_equilibrium_with": ["elemental Si", "solid NaAlO₂ from the Materials Project"]}, "opposite_growth": {"chemical_potentials_from_elements_at_0_K_eV": {"O": -1.1}, "in_equilibrium_with": ["O₂ gas at 1000 K and 1 bar"], "adds_to_formation_energy_eV": 3.69}, "capture_of_a_carrier": {"charge_before": 2, "captures": "electron", "zero_phonon_line_eV": 3.55, "relaxation_energy_eV": 2.82, "mean_phonon_energy_meV": 13, "huang_rhys_factor": 213.5, "classical_barrier_to_nonradiative_capture_eV": 0.05, "emission_peak_if_radiative_eV": null, "emission_width_at_300_K_eV": null}}, "ground_state": {"method": "r²SCAN", "program": "our DFT code", "energy_above_hull_meV_per_atom": 0, "magnetic_order": "none"}, "notes_on_the_results": {"notes": ["Charges from +2 to 0 were calculated, in a supercell of 112 atoms whose images lie 10.3 Å apart. There, at one mean-value k-point, away from Γ, VASP relaxed ten defect structures with PBEsol, and then, with r²SCAN, the best at each charge that the defect held. A relaxation stops, often at its first step in the second functional, once it is predicted to gain under 4 meV more in the first or 8 meV in the second, and that gain is counted. One that runs out of steps may have up to 50 meV left. The size correction (after Kumagai and Oba) uses a static permittivity of 4.6 to 5.6 by axis. Of three sites it is on the one that is lowest at a charge of +2, by 0.86 and 0.89 eV in PBEsol. Its other charges were started only there, and on another site its levels may differ. Of the eight sites that O has, only three were calculated.", "Aligned by the mean electrostatic potential, HSE06's valence-band top lies 0.84 eV below r²SCAN's, and its conduction-band bottom 0.26 eV above r²SCAN's, whose gap is 5.42 eV with the supercell's settings. Unless it is said below, a deep level stays put while those edges move, so its depth changes by that edge's shift.", "The level (+2/0) takes more than one electron at once (negative U), and there the charge +1 lies 0.33 eV higher.", "At a charge of +2, one Al atom nearby moves 1.3 Å away from the site, and then has 4 O at 1.71 to 2.00 Å. At a charge of 0, its nearest Si (at first 1.62 Å away) moves about 0.25 Å inwards, and its nearest Al (at first 1.75 Å away) moves about 0.2 Å inwards.", "At a charge of +2 the defect can capture an electron from the conduction-band bottom, which frees 3.55 eV. The atoms then move, by 14.7 amu^½ Å in mass-weighted distance, and give 2.82 eV to phonons, so the emission peaks at 0.73 eV. Of that relaxation, 0.32 eV is the correction for the cell's size, mostly for the ions' polarisation beyond it. The motion and its forces are only those within the cell. By the forces that set off that motion, the phonons' mean energy is 13 meV, and so the Huang–Rhys factor is 214. That makes the band 0.45 eV wide at half its height in the cold, and 0.91 eV at 300 K. The two states' parabolas cross 0.05 eV up, which is the classical barrier to capture without light. Any error in HSE06's gap passes into these energies. This capture is at the level (+2/+1), 2.97 eV above the valence-band top and 3.55 eV below the conduction-band bottom. That isn't among the levels above, since the state at a charge of +1 misses being stable by 0.33 eV where it comes nearest. In that state, with one unpaired electron and 69% of the atoms' spin on one Si and three O, its nearest Si (at first 1.62 Å away) moves about 0.05 Å inwards, and its nearest Al (at first 1.75 Å away) moves about 0.1 Å outwards. Stiff modes rule the phonons' mean energy, so the Huang–Rhys factor is a lower bound. By these energies so much of what the capture frees goes to phonons that it would hardly give light, so its peak and width are only for information. In our tests in GaN, this method's emission peaks were 0.15 to 0.9 eV too low.", "No run was made at a negative charge, since the search stops where PBEsol shows no level of the defect's own for more electrons, so such a state isn't ruled out.", "O₂ is taken as no richer than at 1000 K and 1 bar, and all else is at 0 K. With the Fermi level less than 1.93 eV above the valence-band top its energy is below zero, so it would form until it had pushed the Fermi level back.", "Only the nearest neighbours are listed, so longer bonds may be left out. HSE06 often makes so wide a gap too narrow, by a few tenths of an eV or, in the widest, by over 2 eV, so levels may lie further from one edge or both than is given, and one just inside the true gap may be missed. The edges' error also passes into the formation energies of charged states, and of those with a shallow or localised carrier."]}, "run_times": {"this_property": ["Our DFT code, r²SCAN single point (56 atoms, 16 k-points): 35 s on 4 vCPUs (AMD EPYC).", "Our DFT code, HSE06 single point (56 atoms, 8 k-points): 2.1 min on 32 vCPUs (AMD EPYC).", "Our DFT code, r²SCAN single point with band energies (56 atoms, 32 k-points, bands at 4 k-points): 24 s on 16 vCPUs (AMD EPYC).", "Our DFT code, r²SCAN DFPT Γ-point phonons, permittivity and Born charges with their ground state (56 atoms, 16 k-points, further k-points of its own for the field's response): 3.6 min on 16 vCPUs (AMD EPYC).", "pydefect, finite-size charge corrections, 10 runs: 2 to 6 s each on 4 vCPUs, summing to 33 s.", "Its runs, timed or not, include those on the perfect crystal, and any on an element, but not those behind its hull of competing phases."]}}